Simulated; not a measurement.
{"formula": "IrCu2Zn8", "space_group": "Immm", "property": "relaxed structure and formation energy", "method": {"name": "r²SCAN", "program": "dft", "known_error": "On alloys and other crystals with few anions or none in our tests, it missed measured formation enthalpies by 0.05 eV per atom and volumes by 1.5% on average. Its competing phases and elements may have used any of our builds. Put on one zero, their energies agreed within 0.13 meV per atom in nine of ten, but about one magnetic run in fifty ended in another state."}, "notes": ["A learned potential took the relaxation's first steps, and DFT finished it. No distortion of lower symmetry was looked for, except any that an order of spins or orbitals brings, so the crystal may be unstable against one.", "The values with spin–orbit coupling rest on a further run, with no atom moved. All the others leave it out.", "The hull is built from a list of measured and predicted phases of these elements, in the same method. Most of those were relaxed by a learned potential and then loosely by DFT, which in a few left the potential's cell as it was.", "In our tests the cohesive energies of 22 transition metals missed by 0.4 eV per atom on average, and a compound carries its elements' errors in proportion.", "The states at the Fermi level are averaged over about 0.1 eV.", "A label such as Zn1 counts that element's sites, in the structure's order.", "The formation energy is relative to fcc Ir, fcc Cu and hcp Zn.", "Our list of phases has no other structure of this formula, so none was compared."], "structure": {"cell": {"a": 4.013, "b": 6.59, "c": 11.365}, "sites": [["Ir", "2a", 0, 0, 0], ["Cu", "4i", 0, 0, 0.2995], ["Zn", "4h", 0, 0.2012, 0.5], ["Zn", "4j", 0.5, 0, 0.154], ["Zn", "8l", 0, 0.2905, 0.1502]], "relaxed_in": "r²SCAN", "before_relaxation": {"source": "a calculated one from the Alexandria database", "space_group": "Immm", "cell": {"a": 4.062, "b": 6.675, "c": 11.6}, "sites": [["Ir", "2a", 0, 0, 0], ["Cu", "4i", 0, 0, 0.3004], ["Zn", "4h", 0, 0.2011, 0.5], ["Zn", "4j", 0.5, 0, 0.1536], ["Zn", "8l", 0, 0.2895, 0.1502]]}}, "values": {"formation_energy_eV_per_atom": -0.144, "energy_above_hull_meV_per_atom": 40, "cohesive_energy_eV_per_atom": 2.57, "band_gap_eV": 0.0, "states_at_fermi_level_per_eV_per_atom": 0.25, "unenhanced_sommerfeld_coefficient_mJ_per_K2_per_mol_of_atoms": 0.59, "density_g_per_cm3": 9.31, "volume_Å3_per_atom": 13.66, "magnetic_order": "none", "formation_energy_with_spin_orbit_eV_per_atom": -0.14, "band_gap_with_spin_orbit_eV": 0.0, "states_at_fermi_level_with_spin_orbit_per_eV_per_atom": 0.25, "dimensions_of_bonding": 3, "is_polar": false, "nearest_neighbours_Å": {"Cu–Zn": 2.5, "Ir–Zn": 2.57, "Zn–Zn": 2.62}, "neighbours": {"Ir": "12 Zn (4 at 2.57, 4 at 2.66 and 4 at 2.81 Å) [cuboctahedron]", "Cu": "10 Zn at 2.50 to 2.64 Å", "Zn1": "7 Zn (2 at 2.63, 4 at 2.64 and 1 at 2.65 Å), 2 Cu at 2.64 Å and 2 Ir at 2.81 Å", "Zn2": "2 Cu at 2.60 Å, 8 Zn (2 at 2.62, 2 at 2.63 and 4 at 2.77 Å) and 2 Ir at 2.66 Å [distorted cuboctahedron]", "Zn3": "3 Cu (2 at 2.50 and 1 at 2.56 Å), 1 Ir at 2.57 Å and 6 Zn at 2.62 to 2.77 Å"}, "shortest_distances_of_other_pairs_Å": {"Ir–Cu": 3.4}, "lowest_mixture_of_other_formulas": [{"formula": "Ir2Zn11", "space_group": "I-43m", "share_of_atoms": 0.503, "formation_energy_eV_per_atom": -0.225, "structure_is_from": "the Materials Project"}, {"formula": "Cu5Zn8", "space_group": "I-43m", "share_of_atoms": 0.402, "formation_energy_eV_per_atom": -0.126, "structure_is_from": "the Materials Project"}, {"formula": "IrCu2Zn4", "space_group": "I4/mmm", "share_of_atoms": 0.095, "formation_energy_eV_per_atom": -0.211, "structure_is_from": "our own calculations"}], "energy_above_that_mixture_meV_per_atom": 40}, "notes_on_the_results": {"notes": ["No lower state came from starting with parallel or opposed spins."]}, "run_times": {"relaxation_and_ground_state": ["The learned potential PET-MAD, first guess at the structure, which DFT may not use (11 atoms): 16 s on 4 vCPUs (AMD EPYC).", "r²SCAN single point, 10 runs (11 atoms): from 14 s (240 k-points, light settings) to 30 s (648 k-points) on 4 vCPUs (AMD EPYC), summing to 3.3 min.", "r²SCAN single point, 4 runs (22 atoms, spin-polarised, light settings): from 19 s (120 k-points) to 25 s (162 k-points) on 16 vCPUs (AMD EPYC), summing to 91 s.", "r²SCAN relaxation, 2 runs (11 atoms): 16 s (240 k-points, 8 steps) and 17 s (648 k-points, 5 steps) on 16 vCPUs (AMD EPYC).", "r²SCAN single point with band energies (11 atoms, 300 k-points, bands at 249 k-points): 14 s on 16 vCPUs (AMD EPYC).", "r²SCAN single point with density of states (11 atoms, 135 k-points, 1,080-point k-mesh for the density of states): 12 s on 16 vCPUs (AMD EPYC).", "r²SCAN+SOC single point with density of states (11 atoms, 135 k-points, 1,080-point k-mesh for the density of states): 34 s on 16 vCPUs (AMD EPYC).", "Together these used 63 vCPU-minutes."]}}